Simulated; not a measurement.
{"formula": "Ba2Ag3In4Al", "space_group": "P-4m2", "property": "optical response and colour of a metal", "method": {"name": "r²SCAN", "program": "dft", "known_error": "In our tests on 21 metals, its reflectance near 633 nm missed the measured one by 4 percentage points in the median, but by 19 to 28 in copper, TiN and AuAl₂, and in an earlier test by 38 in VN."}, "notes": ["The spectrum is that of independent particles, without local fields or spin–orbit coupling. The free electrons' damping isn't calculated, but taken as 0.1 eV. The transitions between bands are smeared by 0.1 eV, and their lifetimes, which would smooth peaks and dips, are left out.", "A reflectance is a flat surface's at normal incidence, and the colour is that of its mirror reflection in daylight. They and ε are means over polarisations. The film is free-standing and has that mean ε, and the sunlight is AM1.5G. The sphere is far smaller than the wavelength, and a value for a range is a mean over photon energy. The dip is the lowest clear local minimum from 390 to 750 nm, and its place is only rough.", "r²SCAN puts the filled d bands of Ag too high, so any transitions from them begin too low, in a true metal by some tenths of an eV.", "The lowest plasmon is taken as the first energy at which ε₁ rises through zero with an ε₂ under 2, or under 5 if that zero is sharp. The strongest peak of energy loss can lie far higher. Over 8 eV ε₁ often grazes zero, so the plasmon can be many eV wide, and another zero could have counted. Its energy hasn't been tested against measurement."], "values": {"unscreened_plasma_energy_of_free_electrons_eV": 4.45, "least_unscreened_plasma_energy_over_polarisations_eV": 3.34, "polarisation_of_plasmon_and_onset": "across c", "lowest_plasmon_eV": 10.26, "interband_onset_eV": null, "reflectance_percent": {"450 nm": 50, "550 nm": 53, "633 nm": 63, "650 nm": 63}, "permittivity_at_633_nm": {"ε1": -9.7, "ε2": 14}, "dip_in_reflectance": {"wavelength_nm": 480, "reflectance_percent": 48}, "interband_ε2": {"0.5 eV": 82, "0.75 eV": 40, "1 eV": 25, "1.25 eV": 22, "1.5 eV": 19, "2 eV": 13, "3 eV": 9.6, "5 eV": 4.7}, "plasmonic_quality_−ε1/ε2_at_633_nm": 0.69, "colour_CIELAB": {"L*": 79, "a*": 6, "b*": 5, "C*": 8}, "sunlight_absorbed_by_an_opaque_piece_percent": 37, "daylight_through_a_10_nm_film_percent": 36, "width_of_hyperbolic_range_eV": 0.0, "absorption_of_a_small_sphere_in_water_um2_per_um3": {"400 to 700 nm": 22, "700 to 1350 nm": 6.1}, "mean_interband_ε2_from_800_to_2500_nm": 33}, "structure": {"cell": {"a": 4.735, "c": 11.945}, "sites": [["Ba", "2g", 0, 0.5, 0.248], ["Ag", "1a", 0, 0, 0], ["Ag", "2g", 0, 0.5, 0.6351], ["In", "1c", 0.5, 0.5, 0.5], ["In", "1d", 0, 0, 0.5], ["In", "2g", 0, 0.5, 0.8714], ["Al", "1b", 0.5, 0.5, 0]], "relaxed_in": "r²SCAN", "starting_structure": "a calculated one from the Alexandria database"}, "ground_state": {"method": "r²SCAN", "program": "dft", "energy_above_hull_meV_per_atom": 52, "magnetic_order": "none"}, "notes_on_the_results": {"notes": ["The free electrons' plasma energy is 4.45 eV (4.9 across c and 3.3 along c). The plasmon is given for light polarised across c, where the crystal conducts best. With the transitions between bands, the lowest plasmon lies at 10.26 eV, where that polarisation's ε₁ rises through zero and ε₂, with the free electrons' part, is 0.80.", "For light polarised across c, the ε₂ of the transitions between bands is already over 1 at 0.3 eV, the lowest energy that is looked at, so no onset is given. A clear window, in which it stays under 1 just above the plasmon, is looked for only where the plasmon lies under 5 eV.", "At 633 nm, by axis, ε is −13 + 17i across c and −3.9 + 8.5i along c. Depending on the polarisation, it reflects 69% across c and 52% along c, a contrast of 17 points.", "The absorption of a small sphere of it in water has no strong, clear peak between 0.5 and 5 eV, but rises to 108 μm² per μm³ by 5 eV. The sphere's plasmon needs ε₁ near −3.5 and a small ε₂.", "From 2.27 eV to 3.51 eV, ε₁ is negative for one polarisation and positive for another. But to count as hyperbolic it has to be larger in size than ε₂ in both, and no such range is 0.05 eV wide. Within that stretch it comes nearest at 2.56 eV, where ε is −4.6 + 11i across c and 2.7 + 9.1i along c."]}, "run_times": {"this_property": ["r²SCAN single point with independent-particle optics (10 atoms, 256 k-points, 128-point k-mesh for the optics, 153 bands, k·p interpolation between the k-points): 2.5 min on 4 vCPUs (AMD EPYC)."]}}